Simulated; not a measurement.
{"formula": "Rb2MoBr5Cl", "space_group": "Fmm2", "property": "refractive index and optical absorption", "method": {"name": "r²SCAN+U+rVV10 by independent particles, moved to HSE06's gap, without excitons, local fields, phonons or spin–orbit coupling", "program": "dft", "known_error": "We have no test on magnets, and in our tests on 54 other crystals with direct gaps over 1.2 eV, it missed the refractive index measured below the gap by 3% on average."}, "notes": ["In a magnet one shift for all transitions is crude, and those within an ion's own shell, which colour many such crystals, are missing.", "The onsets share the error of HSE06's gap. In our one test on a magnet of a 4d or 5d metal HSE06's gap was about 2 eV wider than the measured one, and in 44 magnetic insulators of 3d metals it missed by 0.7 eV on average.", "The remaining notes are on the crystal's structure and ground state.", "r²SCAN+U+rVV10 can choose the wrong magnetic order, or give one to a crystal that really has none.", "With a U, an order of the d orbitals can distort a crystal far more than it really does."], "caution": "The crystal's structure or ground state is in some doubt; see the notes after the results.", "values": {"refractive_index_at_long_wavelengths": 2.06, "electronic_permittivity": 4.23, "refractive_index_at_589_nm": 2.11, "refractive_index_at_589_nm_by_polarisation": {"along a": 2.13, "along b": 2.02, "along c": 2.18}, "birefringence_at_long_wavelengths": 0.181, "birefringence_at_589_nm": 0.16, "abbe_number": null, "onset_of_direct_absorption_at_1_per_μm_eV": 1.48, "onset_above_band_gap_eV": 0.19, "onset_of_direct_absorption_at_10_per_μm_eV": 3.84, "direct_absorption_at_589_nm_per_μm": 6.4, "efficiency_of_an_ideal_solar_cell_0.5_μm_thick_by_direct_absorption_percent": 27.9}, "structure": {"cell": {"a": 10.245, "b": 10.818, "c": 10.106}, "sites": [["Rb", "8b", 0.25, 0.25, 0], ["Mo", "4a", 0, 0, 0.2481], ["Br", "4a", 0, 0, 0.4989], ["Br", "8c", 0, 0.2396, 0.2492], ["Br", "8d", 0.2479, 0, 0.2517], ["Cl", "4a", 0, 0, 0.0131]], "relaxed_in": "r²SCAN+U+rVV10 (U = 2.7 eV on Mo)", "starting_structure": "a calculated one from the Alexandria database"}, "ground_state": {"method": "r²SCAN+U+rVV10", "program": "dft", "energy_above_hull_meV_per_atom": 3, "magnetic_order": "antiferromagnetic"}, "notes_on_the_results": {"notes": ["Every transition is moved up by 0.35 eV, which makes the least direct gap 1.29 eV, as in HSE06. That is also its band gap.", "The transition across r²SCAN+U+rVV10's least direct gap is weak: its Kane energy 2|p|²/m is 0.10 eV, as a mean over polarisations (0.00 along a, 0.00 along b and 0.29 along c). That is summed over the 2 transitions within about 0.03 eV of the lowest. No transition at that point up to 3.0 eV higher has a mean Kane energy of 1 eV.", "Some polarisation reaches 1 per μm at 1.31 eV, and at 3.77 eV all of them do, a spread of 2.46 eV. By axis, it is first reached at 1.56 eV along a, 3.77 eV along b and 1.31 eV along c.", "Up to 8 eV, the mean ε₂, smoothed by 0.1 eV, has peaks of 1.5 at 2.0 eV, 3.5 at 5.1 eV, 2.3 at 6.3 eV and 2.2 at 6.8 eV.", "Light of 589 nm lies above the direct gap, so the index there is the real part of a complex one, which we haven't tested and which can change fast with the wavelength. The mean index doesn't rise from 656 nm to 486, where it is 2.36 and 1.92, so it has no Abbe number.", "Sunlight (AM1.5G) offers 36.2 mA/cm² above the band gap of 1.29 eV, of which a film 500 nm thick on a mirror, with no reflection at its front, absorbs 30.7. With only the radiative loss of a perfect absorber with that gap, a film's efficiency would be 27.9%.", "The remaining notes are on the crystal's structure and ground state.", "The crystal's relaxation began in space group I4mm with 9 atoms in the primitive cell, and didn't keep that symmetry.", "The gap in r²SCAN+U+rVV10 may be too narrow, but a U on Mo or W can also open a gap in a crystal that is really a metal."]}, "run_times": {"this_property": ["HSE06 single point with band energies (18 atoms, 16 k-points, bands at 4 k-points, spin-polarised): 84 s on 16 vCPUs (AMD EPYC).", "HSE06 single point with band energies (18 atoms, 16 k-points, bands at 4 k-points, spin-polarised): 36 s on 32 vCPUs (AMD EPYC).", "PBEsol+U single point, 2 runs (18 atoms, 4 k-points, spin-polarised): 7 to 15 s each on 4 vCPUs (AMD EPYC).", "PBEsol+U search for the lowest filling of the orbitals (18 atoms, 4 k-points, spin-polarised, light settings): 2.8 min on 4 vCPUs (AMD EPYC).", "r²SCAN+U+rVV10 single point with independent-particle optics (18 atoms, 72 k-points, 36-point k-mesh for the optics, 182 bands, k·p interpolation between the k-points, spin-polarised): 1.9 min on 16 vCPUs (Intel Xeon).", "r²SCAN+U+rVV10 single point with independent-particle optics (18 atoms, 72 k-points, 1 k-point for the optics, 39 empty bands, spin-polarised): 52 s on 16 vCPUs (AMD EPYC).", "Together these used 99 vCPU-minutes."]}}